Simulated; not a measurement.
{"formula": "Lu2CH2", "space_group": "P-3m1", "property": "optical response and colour of a metal", "method": {"name": "r²SCAN", "program": "dft", "known_error": "In our tests on 21 metals, its reflectance near 633 nm missed the measured one by 4 percentage points in the median, but by 19 to 28 in copper, TiN and AuAl₂, and in an earlier test by 38 in VN."}, "notes": ["The spectrum is that of independent particles, without local fields or spin–orbit coupling. The free electrons' damping isn't calculated, but taken as 0.1 eV. The transitions between bands are smeared by 0.1 eV, and their lifetimes, which would smooth peaks and dips, are left out.", "A reflectance is a flat surface's at normal incidence, and the colour is that of its mirror reflection in daylight. They and ε are means over polarisations. The film is free-standing and has that mean ε, and the sunlight is AM1.5G. The sphere is far smaller than the wavelength, and a value for a range is a mean over photon energy.", "The lowest plasmon is taken as the first energy at which ε₁ rises through zero with an ε₂ under 2, or under 5 if that zero is sharp. The strongest peak of energy loss can lie far higher."], "values": {"unscreened_plasma_energy_of_free_electrons_eV": 1.91, "least_unscreened_plasma_energy_over_polarisations_eV": 1.78, "polarisation_of_plasmon_and_onset": "along c", "lowest_plasmon_eV": 0.59, "interband_onset_eV": 0.96, "width_of_clear_window_above_plasmon_eV": 0.36, "reflectance_percent": {"450 nm": 28, "550 nm": 36, "633 nm": 35, "650 nm": 34}, "permittivity_at_633_nm": {"ε1": 9.5, "ε2": 8.4}, "interband_ε2": {"0.5 eV": 0.0, "0.75 eV": 0.06, "1 eV": 1.6, "1.25 eV": 6.9, "1.5 eV": 6.7, "2 eV": 9.0, "3 eV": 5.8, "5 eV": 5.7}, "colour_CIELAB": {"L*": 66, "a*": -4, "b*": 10, "C*": 10}, "sunlight_absorbed_by_an_opaque_piece_percent": 69, "daylight_through_a_10_nm_film_percent": 42, "width_of_hyperbolic_range_eV": 0.0, "absorption_of_a_small_sphere_in_water_um2_per_um3": {"400 to 700 nm": 16, "700 to 1350 nm": 3.8}, "mean_interband_ε2_from_800_to_2500_nm": 3.1}, "structure": {"cell": {"a": 3.535, "c": 5.762}, "sites": [["Lu", "2d", "1/3", "2/3", 0.2253], ["C", "1a", 0, 0, 0], ["H", "2d", "1/3", "2/3", 0.6098]], "relaxed_in": "r²SCAN", "starting_structure": "a calculated one, made by putting other elements into a structure from the Materials Project or the Crystallography Open Database and relaxing it with the learned potential PET-OMat"}, "ground_state": {"method": "r²SCAN", "program": "dft", "energy_above_hull_meV_per_atom": 0, "magnetic_order": "none"}, "notes_on_the_results": {"notes": ["The free electrons' plasma energy is 1.91 eV (1.8 across c and 2.1 along c). The plasmon is given for light polarised along c, where the crystal conducts best. With the transitions between bands, the lowest plasmon lies at 0.59 eV, where that polarisation's ε₁ rises through zero and ε₂, with the free electrons' part, is 2.1. With such a loss a zero counts only if its width is under a fifth of its energy, and this one's width is 0.09 eV, which depends on the assumed damping. By axis, the lowest plasmons are: 0.52 eV across c and 0.59 eV along c.", "Up to 8 eV, the mean ε₂ of the transitions between bands has local peaks of 10 at 2.2 eV and 7.4 at 5.8 eV. For light polarised along c, the ε₂ of the transitions between bands first reaches 1 at 0.96 eV. It stays under 1 from the plasmon up to 0.96 eV, which is a clear window of 0.36 eV.", "Between 0.5 and 5 eV, a small sphere of it in water absorbs with its most prominent peak at 3.12 eV, where its cross-section for each volume is 29 μm² per μm³ and ε is 0.89 + 5.6i for the polarisation that absorbs most. The sphere's plasmon needs ε₁ near −3.5 and a small ε₂.", "From 0.53 eV to 0.59 eV, ε₁ is negative for one polarisation and positive for another. But to count as hyperbolic it has to be larger in size than ε₂ in both, and no such range is 0.05 eV wide. Within that stretch it comes nearest at 0.56 eV, where ε is 1.6 + 1.7i across c and −1.7 + 2.5i along c."]}, "run_times": {"this_property": ["r²SCAN single point with independent-particle optics (5 atoms, 1,125 k-points, 60 bands, k·p interpolation between the k-points): 20 s on 4 vCPUs (AMD EPYC)."]}}